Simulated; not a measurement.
{"formula": "C7H6AgF3N2O2", "space_group": "P-1", "property": "band gap", "method": {"name": "HSE06, without phonons or spin–orbit coupling, but for the values that name the coupling", "program": "dft", "known_error": "In our tests on crystals other than halides to which it gave 4 to 6 eV, HSE06 missed 14 measured band gaps by 0.4 eV on average, nearly always too narrow, and 28 edges of absorption by as much, either way."}, "notes": ["Coordinates of k are in the reciprocal axes of the conventional cell."], "values": {"band_gap_eV": 4.08, "gap_type": "indirect", "valence_top_at": "zone-boundary point k = (0, 0.5, −0.5)", "conduction_bottom_at": "zone-boundary point k = (0.5, 0, −0.5)", "least_direct_gap_eV": 4.19, "least_direct_gap_at": "zone-boundary point k = (0, 0, 0.5)", "band_gap_with_spin_orbit_eV": 4.06}, "structure": {"cell": {"a": 6.564, "b": 7.67, "c": 8.487, "alpha": 92.15, "beta": 91.76, "gamma": 91.57}, "sites": [["Ag", "2i", 0.2138, 0.46, 0.4789], ["C", "2i", 0.0181, 0.7228, 0.2488], ["C", "2i", 0.0382, 0.2001, 0.8915], ["C", "2i", 0.0598, 0.7517, 0.9723], ["C", "2i", 0.2133, 0.6304, -0.0204], ["C", "2i", 0.2585, 0.5592, 0.1234], ["C", "2i", 0.4027, 0.8096, 0.6475], ["C", "2i", 0.4314, 0.0682, 0.2686], ["O", "2i", 0.2347, 0.8756, 0.6223], ["O", "2i", 0.4566, 0.6561, 0.6218], ["N", "2i", 0.0746, 0.2342, 0.609], ["N", "2i", 0.1616, 0.6023, 0.2553], ["H", "2i", 0.0352, 0.7965, 0.478], ["H", "2i", 0.0174, 0.8072, 0.8609], ["H", "2i", 0.1566, 0.1047, 0.8915], ["H", "2i", 0.1663, 0.1296, 0.6197], ["H", "2i", 0.2909, 0.5876, 0.875], ["H", "2i", 0.3729, 0.461, 0.1359], ["F", "2i", 0.2465, 0.0865, 0.3306], ["F", "2i", 0.4125, 0.1066, 0.1154], ["F", "2i", 0.4769, 0.8992, 0.2749]], "relaxed_in": "r²SCAN+rVV10", "starting_structure": "a measured one from the Crystallography Open Database"}, "ground_state": {"method": "r²SCAN+rVV10", "program": "dft", "energy_above_hull_meV_per_atom": 250, "band_gap_eV": 2.97, "magnetic_order": "none"}, "notes_on_the_results": {"notes": ["The gap with spin–orbit coupling is HSE06's, less the 0.02 eV that the coupling takes from the gap in r²SCAN on this structure.", "The remaining notes are on the crystal's structure and ground state.", "Its volume ends 7% smaller than in the measured structure from which it began. The calculation leaves out thermal and zero-point expansion."]}, "run_times": {"this_property": ["HSE06 single point with band energies (42 atoms, 24 k-points, bands at 4 k-points): 31 s on 32 vCPUs (AMD EPYC).", "r²SCAN single point, 2 runs (42 atoms): 8 s (24 k-points) and 16 s (96 k-points) on 16 vCPUs (AMD EPYC).", "r²SCAN single point with band energies, 2 runs (42 atoms, 24 k-points): 16 s (bands at 51 k-points) and 22 s (bands at 115 k-points) on 16 vCPUs (AMD EPYC).", "r²SCAN+SOC single point with band energies (42 atoms, 24 k-points, with a search for the band edges over many further k-points): 26 s on 16 vCPUs (AMD EPYC).", "Together these used 40 vCPU-minutes.", "Of these, the runs added for a study of the band edges with spin–orbit coupling (methods run: r²SCAN, r²SCAN+SOC) used 23 vCPU-minutes.", "A calculation may also rest on runs that weren't added for it."]}}